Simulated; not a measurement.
{"formula": "K2NdPmTe4", "space_group": "P2/m", "property": "relaxed structure and formation energy", "method": {"name": "r²SCAN+rVV10", "program": "our DFT code"}, "notes": ["A learned potential took the relaxation's first steps, and DFT finished it. No distortion of lower symmetry was looked for, except any that an order of spins or orbitals brings, so the crystal may be unstable against one.", "The values with spin–orbit coupling rest on a further run, with no atom moved. All the others leave it out. In our tests on six compounds, our DFT code and VASP differed by 0.01 eV per atom on average in the coupling's effect on the formation energy.", "The hull is built from a list of measured and predicted phases of these elements, in the same method. Most of those were relaxed by a learned potential and then loosely by DFT, which in a few left the potential's cell as it was.", "The density takes Pm's mass number as 145.", "A label such as K1 counts that element's sites, in the structure's order.", "The formation energy is relative to bcc K, double hcp Nd, double hcp Pm and trigonal Te.", "Our list of phases has no other structure of this formula, so none was compared.", "Nd and Pm are calculated as trivalent, with their 4f electrons held in the core, so those moments and levels are left out. Their PAW files are pslibrary's, regenerated with an added f projector that was set by agreement with VASP.", "Holding 4f in the core leaves false steps in formation energy from one lanthanide to the next. The energy above the hull mostly cancels these steps. A frozen 4f shell overstates the lanthanides' contraction. In our r²SCAN tests against measured cells, insulators' volumes were typically 2% too large with Pr or Nd and 1 to 2% too small with Dy to Tm, against 0.5% too large with Y, La or Lu.", "Promethium has no stable isotope, so this crystal is radioactive.", "The gap in r²SCAN+rVV10 is typically 20 to 30% too narrow, by our tests.", "With spin–orbit coupling a gap in r²SCAN+rVV10 is usually too narrow, so it needn't be nearer the real one than the gap without.", "Its values with spin–orbit coupling are our DFT code's without it, plus the changes that VASP finds in r²SCAN, since our DFT code can't add it with our PAW files that hold 4f electrons in the core."], "structure": {"cell": {"a": 7.914, "b": 4.569, "c": 8.529, "beta": 108.01}, "sites": [["K", "1a", 0, 0, 0], ["K", "1e", 0.5, 0.5, 0], ["Nd", "1f", 0, 0.5, 0.5], ["Pm", "1g", 0.5, 0, 0.5], ["Te", "2m", 0.2408, 0, 0.7182], ["Te", "2n", 0.2623, 0.5, 0.2826]], "relaxed_in": "r²SCAN+rVV10", "before_relaxation": {"source": "a calculated one from the Alexandria database", "space_group": "P2/m", "cell": {"a": 7.977, "b": 4.607, "c": 8.674, "beta": 107.82}, "sites": [["K", "1a", 0, 0, 0], ["K", "1e", 0.5, 0.5, 0], ["Nd", "1f", 0, 0.5, 0.5], ["Pm", "1g", 0.5, 0, 0.5], ["Te", "2m", 0.2394, 0, 0.7145], ["Te", "2n", 0.2638, 0.5, 0.2863]]}}, "values": {"formation_energy_eV_per_atom": -1.674, "energy_above_hull_meV_per_atom": 0, "band_gap_eV": 1.49, "gap_is_direct": true, "least_direct_gap_eV": 1.49, "density_g_per_cm3": 4.97, "volume_Å3_per_atom": 36.66, "magnetic_order_without_4f_moments": "none", "formation_energy_with_spin_orbit_eV_per_atom": -1.661, "band_gap_with_spin_orbit_eV": 1.2, "least_direct_gap_with_spin_orbit_eV": 1.2, "dimensions_of_bonding": 3, "is_polar": false, "nearest_neighbours_Å": {"Pm–Te": 3.17, "Nd–Te": 3.18, "K–Te": 3.49}, "neighbours": {"K1": "6 Te at 3.50 Å [KTe₆ octahedron, angles 82 to 98°]", "K2": "6 Te at 3.49 Å [KTe₆ octahedron, angles 81 to 99°]", "Nd": "6 Te at 3.18 Å [NdTe₆ octahedron]", "Pm": "6 Te at 3.17 Å [PmTe₆ octahedron]", "Te1": "1 Pm at 3.17 Å, 2 Nd at 3.18 Å and 3 K (2 at 3.49 and 1 at 3.50 Å)", "Te2": "2 Pm at 3.17 Å, 1 Nd at 3.18 Å and 3 K (1 at 3.49 and 2 at 3.50 Å)"}, "lowest_mixture_of_other_formulas": [{"formula": "KNdTe2", "space_group": "R-3m", "share_of_atoms": 0.5, "formation_energy_eV_per_atom": -1.675, "structure_is_from": "the Materials Project"}, {"formula": "KPmTe2", "space_group": "R-3m", "share_of_atoms": 0.5, "formation_energy_eV_per_atom": -1.674, "structure_is_by_analogy": true}], "energy_above_that_mixture_meV_per_atom": 0}, "notes_on_the_results": {"notes": ["Through its 6 Te, Nd shares edges with 2 Nd and 4 Pm. Through its 6 Te, Pm shares edges with 4 Nd and 2 Pm. That count leaves out K.", "No moments survive from a start with parallel spins.", "The band gap is direct, at Γ. The conduction bands are as low at the zone-boundary point k = (0.5, 0.5, −0.5), to within 0.01 eV. Here k is in the reciprocal axes of the conventional cell.", "In VASP's r²SCAN, the gap with spin–orbit coupling is 1.24 eV, against 1.53 eV without it. Its band edges weren't searched for again with spin–orbit coupling, so its gap with that may be too wide."], "on_the_method": {"known_error": "On compounds with a large volume per atom in our tests, it missed measured formation enthalpies by 0.06 eV per atom and volumes by 1.7% on average. Its competing phases and elements may have used any of our builds. Put on one zero, their energies agreed within 0.13 meV per atom in nine of ten, but about one magnetic run in fifty ended in another state."}}, "run_times": {"relaxation_and_ground_state": ["The learned potential PET-OMat, first guess at the structure, which DFT may not use (8 atoms): 14 s on 4 vCPUs (AMD EPYC).", "Our DFT code, r²SCAN+rVV10 single point (8 atoms, 32 k-points, spin-polarised): 18 s on 4 vCPUs (Intel Xeon).", "Our DFT code, r²SCAN+rVV10 relaxation (8 atoms, 32 k-points, 6 steps): 26 s on 4 vCPUs (Intel Xeon).", "Our DFT code, r²SCAN+rVV10 relaxation (8 atoms, 140 k-points, 3 steps): 17 s on 16 vCPUs (Intel Xeon).", "Our DFT code, r²SCAN+rVV10 single point with band energies (8 atoms, 32 k-points, bands at 96 k-points): 17 s on 16 vCPUs (Intel Xeon).", "Our DFT code, r²SCAN+rVV10 single point with band energies (8 atoms, 32 k-points, bands at 21 k-points): 19 s on 4 vCPUs (Intel Xeon)."]}}